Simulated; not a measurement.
{"formula": "HfTi3O8", "space_group": "P-1", "property": "infrared spectrum", "method": {"name": "r²SCAN, from the harmonic vibrations at Γ and the Born charges", "program": "dft", "known_error": "In our tests of r²SCAN on 200 measured infrared and Raman lines of 41 crystals, half of the frequencies were within 1.6% and nine in ten within 7%, soft ones worst, but no intensity was compared with a measurement."}, "notes": ["By symmetry, the optical modes are 36Ag, seen in Raman spectra alone; and 33Au, seen in infrared spectra alone.", "The lines are at their harmonic, transverse frequencies. Stability away from Γ wasn't calculated. Intensities are areas, averaged over directions and for a mole of the formula as it's written. A relative one has the largest as 100, and is null where symmetry forbids the line. Only the main shares of the kinetic energy are given. A line with no motion named may still stretch bonds.", "The values leave out spin–orbit coupling.", "The remaining notes are on the crystal's structure and ground state.", "The gap in r²SCAN is typically 20 to 30% too narrow, by our tests."], "values": {"infrared_active_lines": 33, "strongest_line_cm-1": 372, "its_intensity_km_per_mol": 3286, "total_intensity_km_per_mol": 18612, "highest_polar_longitudinal_frequency_cm-1": 842, "lines": [{"frequency_cm-1": 81, "symmetry": "Ag", "relative_intensity": null, "raman_active": true, "kinetic_energy": "Hf 60%, O 25%, Ti 15%"}, {"frequency_cm-1": 103, "symmetry": "Ag", "relative_intensity": null, "raman_active": true, "kinetic_energy": "Hf 68%, O 19%"}, {"frequency_cm-1": 110, "symmetry": "Au", "relative_intensity": 2, "raman_active": false, "kinetic_energy": "Ti 48%, O 46%"}, {"frequency_cm-1": 122, "symmetry": "Ag", "relative_intensity": null, "raman_active": true, "kinetic_energy": "O 85%"}, {"frequency_cm-1": 135, "symmetry": "Au", "relative_intensity": 5, "raman_active": false, "kinetic_energy": "Ti 61%, O 37%"}, {"frequency_cm-1": 149, "symmetry": "Ag", "relative_intensity": null, "raman_active": true, "kinetic_energy": "Hf 77%, Ti 19%"}, {"frequency_cm-1": 150, "symmetry": "Au", "relative_intensity": 7, "raman_active": false, "kinetic_energy": "O 48%, Ti 41%"}, {"frequency_cm-1": 169, "symmetry": "Ag", "relative_intensity": null, "raman_active": true, "kinetic_energy": "Ti 62%, Hf 22%, O 16%"}, {"frequency_cm-1": 179, "symmetry": "Au", "relative_intensity": 2, "raman_active": false, "kinetic_energy": "Hf 38%, Ti 37%, O 26%"}, {"frequency_cm-1": 188, "symmetry": "Au", "relative_intensity": 2, "raman_active": false, "kinetic_energy": "Hf 42%, O 30%, Ti 27%"}, {"frequency_cm-1": 203, "symmetry": "Ag", "relative_intensity": null, "raman_active": true, "kinetic_energy": "O 55%, Ti 37%"}, {"frequency_cm-1": 221, "symmetry": "Au", "relative_intensity": 8, "raman_active": false, "kinetic_energy": "O 64%, Hf 18%, Ti 17%"}, {"frequency_cm-1": 223, "symmetry": "Ag", "relative_intensity": null, "raman_active": true, "kinetic_energy": "Ti 61%, O 25%"}, {"frequency_cm-1": 239, "symmetry": "Au", "relative_intensity": 5, "raman_active": false, "kinetic_energy": "O 60%, Ti 35%"}, {"frequency_cm-1": 240, "symmetry": "Ag", "relative_intensity": null, "raman_active": true, "kinetic_energy": "O 46%, Ti 46%"}, {"frequency_cm-1": 243, "symmetry": "Au", "relative_intensity": 3, "raman_active": false, "kinetic_energy": "O 50%, Ti 36%"}, {"frequency_cm-1": 245, "symmetry": "Ag", "relative_intensity": null, "raman_active": true, "kinetic_energy": "O 61%, Ti 37%"}, {"frequency_cm-1": 253, "symmetry": "Ag", "relative_intensity": null, "raman_active": true, "kinetic_energy": "Ti 59%, O 36%"}, {"frequency_cm-1": 267, "symmetry": "Au", "relative_intensity": 23, "raman_active": false, "kinetic_energy": "O 71%, Ti 23%"}, {"frequency_cm-1": 278, "symmetry": "Au", "relative_intensity": 13, "raman_active": false, "kinetic_energy": "O 66%, Ti 31%"}, {"frequency_cm-1": 283, "symmetry": "Ag", "relative_intensity": null, "raman_active": true, "kinetic_energy": "O 75%, Ti 21%"}, {"frequency_cm-1": 286, "symmetry": "Ag", "relative_intensity": null, "raman_active": true, "kinetic_energy": "Ti 67%, O 30%"}, {"frequency_cm-1": 286, "symmetry": "Au", "relative_intensity": 28, "raman_active": false, "kinetic_energy": "O 54%, Ti 38%"}, {"frequency_cm-1": 298, "symmetry": "Au", "relative_intensity": 28, "raman_active": false, "kinetic_energy": "O 77%, Ti 16%"}, {"frequency_cm-1": 309, "symmetry": "Au", "relative_intensity": 14, "raman_active": false, "kinetic_energy": "O 95%"}, {"frequency_cm-1": 309, "symmetry": "Ag", "relative_intensity": null, "raman_active": true, "kinetic_energy": "O 69%, Ti 24%"}, {"frequency_cm-1": 314, "symmetry": "Au", "relative_intensity": 23, "raman_active": false, "kinetic_energy": "O 66%, Ti 31%"}, {"frequency_cm-1": 321, "symmetry": "Ag", "relative_intensity": null, "raman_active": true, "kinetic_energy": "O 84%, Ti 15%"}, {"frequency_cm-1": 332, "symmetry": "Ag", "relative_intensity": null, "raman_active": true, "kinetic_energy": "Ti 61%, O 39%"}, {"frequency_cm-1": 348, "symmetry": "Ag", "relative_intensity": null, "raman_active": true, "kinetic_energy": "O 51%, Ti 48%"}, {"frequency_cm-1": 348, "symmetry": "Au", "relative_intensity": 18, "raman_active": false, "kinetic_energy": "Ti 60%, O 38%"}, {"frequency_cm-1": 358, "symmetry": "Ag", "relative_intensity": null, "raman_active": true, "kinetic_energy": "O 90%"}, {"frequency_cm-1": 361, "symmetry": "Au", "relative_intensity": 41, "raman_active": false, "kinetic_energy": "O 60%, Ti 38%", "motion": "stretches Ti–O"}, {"frequency_cm-1": 370, "symmetry": "Ag", "relative_intensity": null, "raman_active": true, "kinetic_energy": "O 60%, Ti 38%"}, {"frequency_cm-1": 372, "symmetry": "Au", "relative_intensity": 100, "raman_active": false, "kinetic_energy": "O 64%, Ti 33%", "motion": "stretches Ti–O"}, {"frequency_cm-1": 377, "symmetry": "Au", "relative_intensity": 17, "raman_active": false, "kinetic_energy": "Ti 52%, O 47%"}, {"frequency_cm-1": 380, "symmetry": "Ag", "relative_intensity": null, "raman_active": true, "kinetic_energy": "Ti 59%, O 38%"}, {"frequency_cm-1": 404, "symmetry": "Au", "relative_intensity": 67, "raman_active": false, "kinetic_energy": "O 85%", "motion": "stretches Ti–O"}, {"frequency_cm-1": 408, "symmetry": "Ag", "relative_intensity": null, "raman_active": true, "kinetic_energy": "O 71%, Ti 27%"}, {"frequency_cm-1": 421, "symmetry": "Au", "relative_intensity": 1, "raman_active": false, "kinetic_energy": "O 75%, Ti 24%"}, {"frequency_cm-1": 429, "symmetry": "Ag", "relative_intensity": null, "raman_active": true, "kinetic_energy": "O 69%, Ti 29%"}, {"frequency_cm-1": 459, "symmetry": "Ag", "relative_intensity": null, "raman_active": true, "kinetic_energy": "Ti 59%, O 38%", "motion": "stretches Ti–O"}, {"frequency_cm-1": 464, "symmetry": "Au", "relative_intensity": 23, "raman_active": false, "kinetic_energy": "O 80%, Ti 18%", "motion": "stretches Ti–O"}, {"frequency_cm-1": 479, "symmetry": "Ag", "relative_intensity": null, "raman_active": true, "kinetic_energy": "O 90%", "motion": "stretches Ti–O"}, {"frequency_cm-1": 490, "symmetry": "Au", "relative_intensity": 8, "raman_active": false, "kinetic_energy": "O 72%, Ti 26%", "motion": "stretches Ti–O"}, {"frequency_cm-1": 494, "symmetry": "Ag", "relative_intensity": null, "raman_active": true, "kinetic_energy": "O 90%", "motion": "stretches Ti–O"}, {"frequency_cm-1": 495, "symmetry": "Au", "relative_intensity": 33, "raman_active": false, "kinetic_energy": "O 91%", "motion": "stretches Ti–O"}, {"frequency_cm-1": 501, "symmetry": "Au", "relative_intensity": 28, "raman_active": false, "kinetic_energy": "O 71%, Ti 28%", "motion": "stretches Ti–O"}, {"frequency_cm-1": 514, "symmetry": "Ag", "relative_intensity": null, "raman_active": true, "kinetic_energy": "O 94%", "motion": "stretches Ti–O"}, {"frequency_cm-1": 522, "symmetry": "Ag", "relative_intensity": null, "raman_active": true, "kinetic_energy": "O 97%"}, {"frequency_cm-1": 536, "symmetry": "Au", "relative_intensity": 13, "raman_active": false, "kinetic_energy": "O 86%", "motion": "stretches Ti–O"}, {"frequency_cm-1": 539, "symmetry": "Ag", "relative_intensity": null, "raman_active": true, "kinetic_energy": "O 94%", "motion": "stretches Ti–O"}, {"frequency_cm-1": 539, "symmetry": "Au", "relative_intensity": 7, "raman_active": false, "kinetic_energy": "O 95%"}, {"frequency_cm-1": 565, "symmetry": "Ag", "relative_intensity": null, "raman_active": true, "kinetic_energy": "O 94%", "motion": "stretches Ti–O"}, {"frequency_cm-1": 568, "symmetry": "Ag", "relative_intensity": null, "raman_active": true, "kinetic_energy": "O 94%", "motion": "stretches Ti–O"}, {"frequency_cm-1": 580, "symmetry": "Au", "relative_intensity": 6, "raman_active": false, "kinetic_energy": "O 95%"}, {"frequency_cm-1": 586, "symmetry": "Au", "relative_intensity": 18, "raman_active": false, "kinetic_energy": "O 94%", "motion": "stretches Ti–O"}, {"frequency_cm-1": 592, "symmetry": "Ag", "relative_intensity": null, "raman_active": true, "kinetic_energy": "O 92%", "motion": "stretches Ti–O"}, {"frequency_cm-1": 605, "symmetry": "Ag", "relative_intensity": null, "raman_active": true, "kinetic_energy": "O 96%"}, {"frequency_cm-1": 619, "symmetry": "Au", "relative_intensity": 2, "raman_active": false, "kinetic_energy": "O 97%", "motion": "stretches Ti–O"}, {"frequency_cm-1": 656, "symmetry": "Ag", "relative_intensity": null, "raman_active": true, "kinetic_energy": "O 97%", "motion": "stretches Ti–O"}, {"frequency_cm-1": 658, "symmetry": "Au", "relative_intensity": 2, "raman_active": false, "kinetic_energy": "O 99%"}, {"frequency_cm-1": 675, "symmetry": "Ag", "relative_intensity": null, "raman_active": true, "kinetic_energy": "O 93%", "motion": "stretches Ti–O"}, {"frequency_cm-1": 728, "symmetry": "Ag", "relative_intensity": null, "raman_active": true, "kinetic_energy": "O 97%", "motion": "stretches Ti–O"}, {"frequency_cm-1": 736, "symmetry": "Au", "relative_intensity": 17, "raman_active": false, "kinetic_energy": "O 98%", "motion": "stretches Ti–O"}, {"frequency_cm-1": 745, "symmetry": "Au", "relative_intensity": 0, "raman_active": false, "kinetic_energy": "O 98%", "motion": "stretches Ti–O"}, {"frequency_cm-1": 785, "symmetry": "Ag", "relative_intensity": null, "raman_active": true, "kinetic_energy": "O 89%", "motion": "stretches Ti–O"}, {"frequency_cm-1": 801, "symmetry": "Ag", "relative_intensity": null, "raman_active": true, "kinetic_energy": "O 98%", "motion": "stretches Ti–O"}, {"frequency_cm-1": 816, "symmetry": "Au", "relative_intensity": 0, "raman_active": false, "kinetic_energy": "O 79%, Ti 21%", "motion": "stretches Ti–O"}]}, "structure": {"cell": {"a": 4.891, "b": 5.16, "c": 9.853, "alpha": 91.16, "beta": 90.99, "gamma": 99.23}, "sites": [["Hf", "2i", 0.2148, 0.2923, 0.228], ["Ti", "2i", 0.2172, 0.2761, 0.7245], ["Ti", "2i", 0.2349, 0.7904, 0.5234], ["Ti", "2i", 0.2372, 0.7901, 0.0265], ["O", "2i", 0.0377, 0.0412, 0.3764], ["O", "2i", 0.0461, 0.0427, 0.8702], ["O", "2i", 0.0598, 0.5562, 0.3781], ["O", "2i", 0.0687, 0.5327, 0.881], ["O", "2i", 0.4231, 0.6312, 0.6524], ["O", "2i", 0.4411, 0.1368, 0.5934], ["O", "2i", 0.4409, 0.6567, 0.1605], ["O", "2i", 0.4441, 0.1448, 0.0863]], "relaxed_in": "r²SCAN", "starting_structure": "an ordered model of a disordered alloy, made by putting other elements into a structure from the Materials Project or the Crystallography Open Database and relaxing it with the learned potential PET-OMat"}, "ground_state": {"method": "r²SCAN", "program": "dft", "energy_above_hull_meV_per_atom": 50, "magnetic_order": "none"}, "notes_on_the_results": {"notes": ["The Born charges, as means over directions and each element's atoms, are 5.38 for Hf, 5.43 for Ti and −2.71 for O."]}, "run_times": {"this_property": ["r²SCAN DFPT Γ-point phonons, permittivity and Born charges with their ground state (24 atoms, 64 k-points, 64-point k-mesh for the density and further k-points of its own for the field's response): 1.7 min on 16 vCPUs (AMD EPYC)."]}}